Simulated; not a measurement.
{"formula": "Ba3U2P2O5", "space_group": "I4/mmm", "property": "refractive index and optical absorption", "method": {"name": "r²SCAN by independent particles, moved to HSE06's gap, without excitons, local fields, phonons or spin–orbit coupling", "program": "dft", "known_error": "In our test on PbTe, whose gap spin–orbit coupling nearly closes, this method falsely made it a solar cell of 28% efficiency."}, "notes": ["In a magnet one shift for all transitions is crude, and those within an ion's own shell, which colour many such crystals, are missing. With uranium, spin–orbit coupling could lower the edge by anything from almost nothing to about 1.2 eV, and no value from this spectrum is corrected for that. If p, d or f levels of uranium form a band edge, spin–orbit coupling mixes them, which can brighten a weak or forbidden transition, though not one that parity forbids, and can shrink the spread between polarisations. r²SCAN misplaces the f levels of uranium, so the transitions from or to them are unreliable.", "Spin–orbit coupling, which is left out, splits a partly filled f shell, and may change the gap and this spectrum markedly.", "The onsets share the error of HSE06's gap. We have no test on such magnets, and in our tests on four magnetic dioxides of actinides HSE06 missed the measured gap by 0.3 eV on average.", "The remaining notes are on the crystal's structure and ground state.", "A partly filled 5f shell has several states in r²SCAN, and a calculation can end in one that is up to 0.1 eV per atom above the lowest, with another gap and another ranking of the magnetic orders.", "The ground state's moments on uranium are the spins alone, without the orbital moments that spin–orbit coupling brings. The real moments on uranium, and their order, may be quite different, or they may vanish.", "r²SCAN puts the filled 5f levels of uranium too high and the empty ones too low, so the real gap may be much wider than r²SCAN's, as it was by 1.5 to 2 eV in our tests of three dioxides.", "The ground state's two gaps alone don't show whether spin–orbit coupling has inverted the bands.", "With spin–orbit coupling a gap in r²SCAN is usually too narrow, unless the bands are inverted, so it needn't be nearer the real one than the gap without.", "r²SCAN can choose the wrong magnetic order, or give one to a crystal that really has none."], "caution": "Some of these results are doubtful; see the notes after them.", "values": {"refractive_index_at_long_wavelengths": 2.56, "electronic_permittivity": 6.54, "refractive_index_at_589_nm": 3.15, "refractive_index_at_589_nm_by_polarisation": {"across c": 2.78, "along c": 3.78}, "birefringence_at_long_wavelengths": 0.467, "birefringence_at_589_nm": 0.996, "abbe_number": null, "onset_of_direct_absorption_at_1_per_μm_eV": 1.8, "onset_above_band_gap_eV": 0.26, "onset_of_direct_absorption_at_10_per_μm_eV": 2.19, "direct_absorption_at_589_nm_per_μm": 8.2, "efficiency_of_an_ideal_solar_cell_0.5_μm_thick_by_direct_absorption_percent": 22.4}, "structure": {"cell": {"a": 4.45, "c": 25.65}, "sites": [["Ba", "2a", 0, 0, 0], ["Ba", "4e", 0, 0, 0.1846], ["U", "4e", 0, 0, 0.4158], ["P", "4e", 0, 0, 0.3136], ["O", "2b", 0, 0, 0.5], ["O", "8g", 0, 0.5, 0.0768]], "relaxed_in": "r²SCAN", "starting_structure": "a calculated one from the Alexandria database"}, "ground_state": {"method": "r²SCAN", "program": "dft", "energy_above_hull_meV_per_atom": 38, "magnetic_order": "antiferromagnetic"}, "notes_on_the_results": {"notes": ["Spin–orbit coupling takes much of r²SCAN's gap, so this spectrum, which lacks it, may be far from the real one.", "Every transition is moved up by 0.71 eV, which makes the least direct gap 1.54 eV, as in HSE06. That is also its band gap.", "The transition across r²SCAN's least direct gap is forbidden or nearly so: its Kane energy 2|p|²/m is under 0.01 eV. The first transition at that point whose mean Kane energy is 1 eV or more lies 1.16 eV higher.", "Some polarisation reaches 1 per μm at 1.77 eV, and at 1.93 eV all of them do, a spread of 0.16 eV. By axis, it is first reached at 1.93 eV across c and 1.77 eV along c.", "Up to 9 eV, the mean ε₂, smoothed by 0.1 eV, has peaks of 6.2 at 2.9 eV, 4.0 at 4.1 eV and 6.6 at 6.4 eV.", "Light of 589 nm lies above the direct gap, so the index there is the real part of a complex one, which we haven't tested and which can change fast with the wavelength. The mean index rises by 0.0016 from 656 to 486 nm, for an Abbe number of 1363.0, which doesn't count, since the crystal absorbs at or near those wavelengths.", "Sunlight (AM1.5G) offers 27.7 mA/cm² above the band gap of 1.54 eV, of which a film 500 nm thick on a mirror, with no reflection at its front, absorbs 19.8. With only the radiative loss of a perfect absorber with that gap, a film's efficiency would be 22.4%."]}, "run_times": {"this_property": ["HSE06 single point with band energies (24 atoms, 20 k-points, bands at 5 k-points, spin-polarised): 8.8 min on 16 vCPUs (AMD EPYC).", "HSE06 single point with band energies (24 atoms, 20 k-points, bands at 5 k-points, spin-polarised): 5.9 min on 32 vCPUs (Intel Xeon).", "PBEsol+U single point, 2 runs (24 atoms, 9 k-points, spin-polarised): 39 to 50 s each on 4 vCPUs (Intel Xeon).", "PBEsol+U search for the lowest filling of the orbitals (24 atoms, 9 k-points, spin-polarised, light settings): 9.8 min on 4 vCPUs (Intel Xeon).", "r²SCAN single point with independent-particle optics, 2 runs (24 atoms, 72 k-points, spin-polarised): 1.7 min (1 k-point for the optics, 112 empty bands) and 46 min (174 empty bands, k·p interpolation between the k-points) on 16 vCPUs (Intel Xeon).", "Together these used 19 vCPU-hours."]}}